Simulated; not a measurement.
{"material": "amorphous In₅₅Zn₂₄Zr₂₁ oxide", "nominal_atomic_percent": {"In": 22.13, "O": 59.76, "Zn": 9.66, "Zr": 8.45}, "how_its_cells_were_made": "The learned potential PET-MAD-S 1.6 cooled 6 melts of about 99 atoms (starting temperature 3500 to 4100 K) at 78 to 90 K/ps, with its pressure corrected to DFT's, to 45% of their starting temperature, and then to 300 K in a few ps. VASP, in r²SCAN+rVV10 without spin, then relaxed each glass's atoms and volume at 0 K. Springs kept the hot anions from pairing. So fast a quench leaves more disorder than a real glass has, and the composition may really crystallise or unmix.", "cells": 6, "density": {"method": "The volume that VASP's r²SCAN+rVV10 gave after the learned potential's quench.", "known_error": "It was 4% from the measured density (root mean square) in 45 oxide glasses and dense films.", "g_per_cm3": 6.23}, "thermal_conductivity": {"method": "Calculated by the harmonic theory of Allen and Feldman, in r²SCAN+rVV10 without spin, by our plane-wave PAW DFT code. That relaxed each cell's atoms again at its volume, to 0.003 eV/Å, and found its force constants by perturbation theory, at 500 eV and Γ. They were interpolated to 4×4×4 wavevectors, with the long-ranged forces of the Born charges. A mode's diffusivity sums its couplings to the others by the heat flux, and we gave that sum's delta function a Gaussian's standard deviation of 0.97 to 1 meV, which is four spacings of the lower half of the modes. The modes have Bose–Einstein statistics, and the structure is frozen at every temperature. Anharmonicity, the long free paths of sound waves, any electrons' heat and a film's interfaces are left out.", "known_error": "It usually reads low, and it failed its check on films. For about 55 bulk oxide glasses at room temperature, it gave a median 0.8 of the measured value, and 0.65 to 1.1 for eight in ten. About a quarter of those were measured as diffusivities, which we multiplied by our own heat capacities. For 19 oxide and nitride films the median was 0.8 too, but that range was 0.5 to 1.6, and it predicted the changes between one laboratory's films no better than assuming none. In–Zn and In–Ga–Zn oxides read 0.45 to 0.75, and no oxide of Hf or Zr could be checked. Other temperatures are nearly unchecked, and the cold values can be much lower still, as Si₃N₄'s was at 100 K.", "numerical_tests": "In tests on three to fourteen oxide cells each, other k-points, a higher cutoff or HSE06 moved the value at 300 K by under 2%. Twice the atoms moved Al₂O₃'s by 2%, and SiO₂'s by −1 ± 8%. VASP's force constants, with our own sum, agreed within 3% in two cells.", "cautions": ["Some of these results are doubtful; see the notes after them."], "at_300_k_w_per_m_k": 0.835, "its_standard_error_over_the_cells": 0.008, "by_cell_at_300_k_w_per_m_k": {"1": 0.856, "2": 0.864, "3": 0.829, "4": 0.812, "5": 0.829, "6": 0.82}, "thermal_diffusivity_at_300_k_mm2_per_s": 0.332, "by_temperature_w_per_m_k": {"100 K": 0.461, "150 K": 0.611, "200 K": 0.715, "250 K": 0.786, "300 K": 0.835, "400 K": 0.894, "500 K": 0.925, "600 K": 0.944}, "notes_on_the_results": {"cautions": ["In cell 1, some interpolated modes away from Γ are imaginary, and are left out."]}}, "minimum_thermal_conductivity": {"method": "Cahill and Pohl's formula, for comparison, with the speeds of sound from Voigt's averages of VASP's r²SCAN+rVV10 elastic constants. For those a learned potential proposed how the ions follow a strain.", "known_error": "For about 75 oxides and nitrides, the value at 300 K was a median 1.0 times the measured one, and 0.7 to 1.6 for eight in ten. Such cells' Young's moduli average about a fifth under the measured ones, so the speeds are probably a tenth low.", "longitudinal_and_transverse_speeds_km_per_s": [5.02, 2.46], "at_300_k_w_per_m_k": 0.89, "at_high_temperature_w_per_m_k": 1.0}, "thermodynamics": {"method": "Our harmonic sums over the same r²SCAN+rVV10 modes of our DFT code, at constant volume.", "known_error": "They weren't checked against measurements. They leave out anharmonicity, expansion, the glass transition and the configurational entropy.", "heat_capacity_j_per_g_k": {"100 K": 0.184, "150 K": 0.266, "200 K": 0.328, "250 K": 0.372, "300 K": 0.404, "400 K": 0.443, "500 K": 0.464, "600 K": 0.477}, "vibrational_entropy_at_300_k_j_per_k_and_mole_of_atoms": 22.3, "zero_point_energy_mev_per_atom": 60.6}, "vibrations": {"method": "Our sums over the same harmonic r²SCAN+rVV10 modes and Allen–Feldman diffusivities of our DFT code, with the cells pooled. A participation ratio is 1 where all atoms share a mode's energy equally.", "known_error": "They weren't checked against measurements. In four cells of various glasses, VASP's wavenumbers agreed within about 5 cm⁻¹ (root mean square). So small a cell describes the lowest band poorly, and overstates a localised mode's participation ratio.", "columns": ["per cent of the modes", "their mean diffusivity in mm²/s", "per cent of the conductivity at 300 K", "their mean participation ratio at Γ", "per cent of the infrared intensity at Γ, by the Born charges of every cell"], "by_wavenumber_per_cm": {"0 to 50": [2.1, 0.776, 6.3, 0.19, 0.3], "50 to 100": [9.7, 0.46, 16.7, 0.28, 1.2], "100 to 150": [12.1, 0.408, 18.3, 0.33, 2.6], "150 to 200": [10.0, 0.397, 14.3, 0.38, 4.4], "200 to 250": [8.7, 0.307, 9.2, 0.39, 6.6], "250 to 300": [7.7, 0.233, 5.9, 0.36, 9.5], "300 to 350": [6.8, 0.229, 4.9, 0.31, 11.9], "350 to 400": [6.5, 0.254, 4.8, 0.28, 15.5], "400 to 450": [6.8, 0.278, 5.1, 0.28, 15.1], "450 to 500": [6.5, 0.283, 4.6, 0.29, 13.2], "500 to 550": [6.6, 0.256, 3.9, 0.27, 7.7], "550 to 600": [5.9, 0.239, 2.9, 0.25, 5.6], "600 to 650": [4.7, 0.222, 2.0, 0.19, 3.1], "650 to 700": [3.7, 0.134, 0.8, 0.12, 1.8], "700 to 750": [1.5, 0.083, 0.2, 0.07, 1.1], "750 to 800": [0.5, 0.015, 0.0, 0.03, 0.5]}}, "dielectric_response": {"method": "Perturbation theory in r²SCAN+rVV10 by our DFT code, on a shifted 2×2×2 mesh, with the ions' part from the harmonic modes at Γ. One soft mode can dominate that part in a cell, so these are medians over every cell.", "known_error": "These weren't themselves checked against measurements. In 356 oxide cells both constants were a median 2% above those of a method in VASP, whose static constant erred by about 25% against measured oxides. That one was 1.6 to 1.8 times too high for five of nine films with much La or Zr, and only 0.4 to 0.6 of the four highest measured constants, those of Nb₂O₅, SrTa₂O₆, LaLuO₃ and a bismuth borate.", "electronic_dielectric_constant": 4.4, "static_dielectric_constant": 18.3, "mean_born_charges_e": {"In": 3.27, "O": -2.27, "Zn": 2.15, "Zr": 4.95}}, "run_times": ["r²SCAN+rVV10 relaxation, perturbation theory with a field and Allen–Feldman sums in our DFT code, 6 runs (99 to 100 atoms): 479 to 835 s each on 16 vCPUs (AMD EPYC)."]}